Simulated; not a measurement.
{"formula": "PbCdMn2Br8", "space_group": "P2/m", "property": "effective masses", "method": {"name": "r²SCAN+U+rVV10 without spin–orbit coupling or phonons, as the bare bands' conductivity masses, averaged over each edge's carriers at 300 K", "program": "The DFT code and BoltzTraP2 26.3.1", "known_error": "We have no test on magnets, whose masses depend strongly on the functional and the U."}, "notes": ["A carrier's mass is the harmonic mean over directions.", "The distance to the next band is the least at one k-point, among the states within 0.1 eV of the edge.", "Spin–orbit coupling on its heavy atoms can change the masses markedly.", "The moments are held in their order, which a real crystal may have lost at 300 K. Another order, even of nearly the same energy, can halve or double a heavy mass.", "These masses can depend strongly on the U, and with the same U two codes differed by a quarter in one of our tests. Real carriers in such a crystal may hop as small polarons, which are left out.", "The remaining notes are on the crystal's structure and ground state.", "In our tests on five chlorides and bromides, the gap in r²SCAN with a U was up to 1.5 eV too narrow.", "r²SCAN+U+rVV10 can choose the wrong magnetic order, or give one to a crystal that really has none."], "structure": {"cell": {"a": 6.341, "b": 8.176, "c": 6.748, "beta": 90.44}, "sites": [["Pb", "1a", 0, 0, 0], ["Cd", "1b", 0, 0.5, 0], ["Mn", "2l", 0.5, 0.2581, 0.5], ["Br", "2m", 0.2734, 0, 0.6373], ["Br", "2n", 0.2598, 0.5, 0.6519], ["Br", "4o", 0.2607, 0.2683, 0.1661]], "relaxed_in": "r²SCAN+U+rVV10 (U = 1.7 eV on Mn)", "starting_structure": "a calculated one from the Alexandria database"}, "values": {"electron_mass_mₑ": 0.81, "electron_masses_by_direction_mₑ": {"at 14° from the normal to the bc plane": 0.6, "along b": 0.88, "at 14° from c": 1.1}, "electron_density_of_states_mass_mₑ": 0.76, "effective_density_of_conduction_states_at_300_K_per_cm3": 1.6e+19, "distance_to_the_next_conduction_band_of_its_spin_eV": 0.41, "hole_mass_mₑ": 1.3, "hole_masses_by_direction_mₑ": {"along [10−1]": 0.81, "along b": 1.4, "at 5° from [101]": 3.3}, "hole_density_of_states_mass_mₑ": 2.0, "effective_density_of_valence_states_at_300_K_per_cm3": 7.3e+19, "distance_to_the_next_valence_band_of_its_spin_eV": 0.1}, "ground_state": {"method": "r²SCAN+U+rVV10", "program": "dft", "energy_above_hull_meV_per_atom": 61, "magnetic_order": "antiferromagnetic"}, "notes_on_the_results": {"notes": ["The magnetic cell is twice as large as the crystal's primitive cell. That folds the bands, so the next band can be the same one, brought from another wavevector."]}, "run_times": {"this_property": ["r²SCAN+U+rVV10 single point with band energies, 6 runs (24 atoms, 60 k-points, spin-polarised): from 30 s (bands at 1 k-point) to 4.1 min (bands at 320 k-points) on 16 vCPUs (Intel Xeon), summing to 14 min.", "BoltzTraP2, band interpolation and Boltzmann transport (24 atoms, 10 bands, 451 irreducible k-points): 3 s on 4 vCPUs (AMD EPYC).", "Together these used 3.7 vCPU-hours."]}}